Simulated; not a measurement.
{"formula": "Ni6GeSe2", "space_group": "I4mm", "property": "electric field gradients and quadrupole couplings", "method": {"name": "r²SCAN", "program": "our DFT code", "known_error": "In our tests on 74 crystals, none a known magnet or with a U, 83 quadrupole couplings lay typically 10% from the measured ones, but small ones can be far off, and in four salts with nearly degenerate d orbitals Fe's Mössbauer splittings were mostly 1.6 to 3 times too large."}, "notes": ["The gradients are for atoms at rest. Vzz is the tensor's principal value of largest size. A coupling is the size of eQVzz/h, for the isotope's tabulated quadrupole moment Q (Stone, IAEA, INDC(NDS)-0833, 2021). A site's number counts its element's sites in the structure's order.", "The gradient at Ni1, Ni2, Ni3 and Ni4 is less sure than the known error says. In our repeats of gradients over 0.3 × 10²¹ V/m² that passed our other checks, our DFT code's and VASP's sizes differed by over a quarter at 17 of 48 sites of Ni and 12 of 44 of Ir, against 4% of all others."], "caution": "Some of these results are doubtful; see the notes after them.", "values": {"sites": {"Ni1": {"Vzz_1e21_V_per_m2": -3.74, "asymmetry": 0.01, "isotope": "61Ni", "quadrupole_coupling_size_MHz": 14.7, "highest_NQR_line_MHz": 7.33}, "Ni2": {"Vzz_1e21_V_per_m2": -5.56, "asymmetry": 0.01, "isotope": "61Ni", "quadrupole_coupling_size_MHz": 21.8, "highest_NQR_line_MHz": 10.9}, "Ni3": {"Vzz_1e21_V_per_m2": -2.07, "asymmetry": 0.89, "isotope": "61Ni", "quadrupole_coupling_size_MHz": 8.11, "highest_NQR_line_MHz": 4.56}, "Ni4": {"Vzz_1e21_V_per_m2": 2.73, "asymmetry": 0.63, "isotope": "61Ni", "quadrupole_coupling_size_MHz": 10.7, "highest_NQR_line_MHz": 5.7}, "Ge": {"Vzz_1e21_V_per_m2": -1.85, "asymmetry": 0.02, "Vzz_axis": "along c", "isotope": "73Ge", "quadrupole_coupling_size_MHz": 8.77, "highest_NQR_line_MHz": 1.46}, "Se1": {"Vzz_1e21_V_per_m2": 1.37, "asymmetry": 0.16}, "Se2": {"Vzz_1e21_V_per_m2": -3.76, "asymmetry": 0.14}}}, "structure": {"cell": {"a": 3.584, "c": 18.338}, "sites": [["Ni", "2a", 0, 0, 0], ["Ni", "2a", 0, 0, 0.2989], ["Ni", "4b", 0, 0.5, 0.0944], ["Ni", "4b", 0, 0.5, 0.405], ["Ge", "2a", 0, 0, 0.4984], ["Se", "2a", 0, 0, 0.1742], ["Se", "2a", 0, 0, 0.8169]], "relaxed_in": "r²SCAN", "starting_structure": "a guess, made by putting other elements into a known structure and scaling its cell"}, "ground_state": {"method": "r²SCAN", "program": "our DFT code", "energy_above_hull_meV_per_atom": 53, "magnetic_order": "ferrimagnetic", "kind_of_order_is_decided_in_this_method": false}, "notes_on_the_results": {"notes": ["By Löwdin's projections, Ge's p orbital along the axis of Vzz holds 1.12 electrons, and the two across it 1.05 each on average. These counts move charge from anions to cations, so they compare only between sites with like neighbours, and to about 0.03 electron. In our tests an imbalance of under 0.2 electron followed the gradient poorly.", "At Ni1, Ni2, Ni3, Ni4, Se1 and Se2, a coarser mesh of k-points may change the gradient by up to a quarter, or by 0.04 × 10²¹ V/m² where it is small.", "The gradients are those of the magnetic state, whose order, uneven filling of the orbitals or slight distortion can give a site a gradient or an asymmetry that the structure's symmetry forbids. Where it makes a site's atoms differ, the largest is given. Vzz runs from −5.56 to −5.28 at Ni2, from +2.65 to +2.73 at Ni4 and from +1.29 to +1.37 at Se1. An NQR line leaves out the hyperfine field of that order, which would split it.", "Where the asymmetry is near 1, Vzz's sign and axis say little.", "The remaining notes are on the crystal's structure and ground state.", "The magnetic order is undecided, since the lowest states are too close to rank with confidence. DFT often gives a metal weak moments that the real one lacks, so this one's may not be real."]}, "run_times": {"this_property": ["Our DFT code, r²SCAN single point with electric field gradients, 2 runs (18 atoms, spin-polarised): 6.7 min (392 k-points) and 13 min (864 k-points) on 16 vCPUs (AMD EPYC).", "Our DFT code, r²SCAN single point (18 atoms, 400 k-points, spin-polarised): 7.9 min on 16 vCPUs (AMD EPYC).", "Together these used 7.3 vCPU-hours."]}}